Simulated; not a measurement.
{"formula": "Sc5In6", "space_group": "Immm", "property": "magnetic ground state among collinear orders", "method": {"name": "r²SCAN", "program": "dft", "known_error": "On metals with no moment on V to Ni or in an f shell in our tests, it told rightly whether a magnet has a net moment or is an antiferromagnet in 4 of 7, gave moments to 7 of 18 that have no magnetic order, and made weak magnets' moments several times too large. Its competing phases and elements may have used any of our builds. Put on one zero, their energies agreed within 0.13 meV per atom in nine of ten, but about one magnetic run in fifty ended in another state."}, "notes": ["The moments are spins alone, and a site's is that within a sphere whose radius is about 0.4 of its atom's shortest bond.", "A label such as Sc1 counts that element's sites, in the structure's order.", "The polarisation is averaged over about 0.1 eV."], "caution": "Some of these results are doubtful; see the notes after them.", "values": {"magnetic_order": "ferromagnetic", "kind_of_order_is_decided_in_this_method": false, "net_moment_μB_per_formula_unit": 1.23, "magnetisation_T": 0.056, "site_moments_μB": {"Sc1": 0.23, "Sc2": 0.09, "Sc3": 0.24}, "spin_polarisation_at_fermi_level_percent": 17, "list_of_orders": [{"order": "parallel spins", "energy_meV_per_magnetic_atom": 0}, {"order": "spins opposed in half of the Sc1–Sc3 pairs at 3.41 Å, all of the Sc1–Sc1 pairs at 4.96 Å and half of the Sc3–Sc3 pairs at 5.09 Å", "energy_meV_per_magnetic_atom": 0.5}, {"order": "spins opposed in half of the Sc1–Sc3 pairs at 3.41 Å, all of the Sc1–Sc1 pairs at 4.96 Å and half of the Sc3–Sc3 pairs at 5.09 Å (0.3 μB on only 2/3 of the Sc)", "energy_meV_per_magnetic_atom": 0.7}]}, "structure": {"cell": {"a": 4.958, "b": 7.019, "c": 14.78}, "sites": [["Sc", "2a", 0, 0, 0], ["Sc", "4i", 0, 0, 0.3201], ["Sc", "4j", 0.5, 0, 0.158], ["In", "4h", 0, 0.214, 0.5], ["In", "8l", 0, 0.27, 0.1565]], "relaxed_in": "r²SCAN", "starting_structure": "a calculated one from the Alexandria database"}, "ground_state": {"method": "r²SCAN", "program": "dft", "energy_above_hull_meV_per_atom": 67}, "notes_on_the_results": {"notes": ["By their coarse meshes of k-points, the list's energies can be several meV off.", "The magnetic order is undecided, since the lowest states are too close to rank with confidence. One of them has opposed spins and no net moment, and the values are for another. DFT often gives a metal weak moments that the real one lacks, so this one's may not be real.", "No state is clearly lower than this one, of those found from 12 collinear starts. The list's distances and energies, per magnetic atom, are from rougher runs with fewer k-points, on the structure relaxed from parallel spins. With the two compared states relaxed and with the full k-points, the best other state lies 0.3 meV per magnetic atom lower. That is so slight that parallel spins are shown by convention. The list leaves out further states, from +1.1 up. The atoms that count as magnetic here are 3/5 of the Sc."]}}